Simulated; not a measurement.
{"formula": "C11H19N3O6", "space_group": "P-1", "property": "effective masses", "method": {"name": "r²SCAN+rVV10 without spin–orbit coupling or phonons, as the bare bands' conductivity masses, averaged over each edge's carriers at 300 K", "program": "The DFT code and BoltzTraP2 26.3.1"}, "notes": ["A carrier's mass is the harmonic mean over directions.", "The distance to the next band is the least at one k-point, among the states within 0.1 eV of the edge.", "A density-of-states mass gives the effective density of states at 300 K, and can lie under the conductivity mass where a band isn't parabolic.", "Values are capped at 50 mₑ. A heavier mass is only rough, and the interpolation's noise can make it far too light.", "Coordinates of k are in the reciprocal axes of the conventional cell.", "The remaining notes are on the crystal's structure and ground state.", "In a crystal of molecules, the gap in r²SCAN+rVV10 was typically 35 to 45% narrower than by G₀W₀ in our tests."], "caution": "Some of these results are doubtful; see the notes after them.", "structure": {"cell": {"a": 6.95, "b": 9.78, "c": 11.193, "alpha": 63.41, "beta": 77.47, "gamma": 71.13}, "sites": [["C", "2i", 0.0052, 0.2654, 0.2245], ["C", "2i", 0.0176, 0.707, 0.2015], ["C", "2i", 0.0928, 0.1803, 0.3462], ["C", "2i", 0.1348, 0.2778, 0.108], ["C", "2i", 0.2023, 0.5804, 0.1853], ["C", "2i", 0.2179, 0.6498, 0.7839], ["C", "2i", 0.2406, 0.8468, 0.2161], ["C", "2i", 0.302, 0.1146, 0.3463], ["C", "2i", 0.3534, 0.9385, 0.781], ["C", "2i", 0.4183, 0.1351, 0.224], ["C", "2i", 0.4263, 0.724, 0.1946], ["H", "2i", -0.0021, 0.1661, 0.4395], ["H", "2i", 0.0251, 0.1965, 0.8952], ["H", "2i", 0.0635, 0.1366, 0.7041], ["H", "2i", 0.0713, 0.3451, 0.0115], ["H", "2i", 0.1102, 0.3444, 0.7456], ["H", "2i", 0.101, 0.6871, 0.3792], ["H", "2i", 0.1749, 0.5312, 0.1225], ["H", "2i", 0.1937, 0.9457, 0.1216], ["H", "2i", 0.2185, 0.5934, 0.5796], ["H", "2i", 0.2451, 0.485, 0.2826], ["H", "2i", 0.2513, 0.458, 0.5315], ["H", "2i", 0.2742, 0.8902, 0.2815], ["H", "2i", 0.3455, 0.7381, 0.0222], ["H", "2i", 0.3729, 0.0481, 0.4398], ["H", "2i", 0.3777, 0.1873, 0.5751], ["H", "2i", 0.4516, 0.2201, 0.8643], ["H", "2i", 0.4792, 0.6305, 0.2898], ["H", "2i", 0.5057, 0.5602, 0.1081], ["H", "2i", 0.4904, 0.7053, 0.5392], ["O", "2i", 0.1569, 0.5587, 0.5303], ["O", "2i", 0.2528, 0.9157, 0.892], ["O", "2i", 0.2877, 0.5859, 0.8963], ["O", "2i", 0.2781, 0.024, 0.6685], ["O", "2i", 0.3197, 0.6424, 0.6776], ["O", "2i", 0.4218, 0.2842, 0.5437], ["N", "2i", 0.0657, 0.7759, 0.2822], ["N", "2i", 0.3354, 0.2148, 0.1064], ["N", "2i", 0.3778, 0.6499, 0.1183]], "relaxed_in": "r²SCAN+rVV10", "starting_structure": "a measured one from the Crystallography Open Database"}, "values": {"electron_mass_mₑ": 10, "electron_masses_by_direction_mₑ": {"at 7° from [01−1]": 4.1, "at 8° from the normal to the bc plane": 28, "at 11° from [011]": "over 50"}, "electron_density_of_states_mass_mₑ": 12, "effective_density_of_conduction_states_at_300_K_per_cm3": 9.8e+20, "conduction_bottom_at": "near k = (0.25, 0.33, 0.42)", "distance_to_the_next_conduction_band_eV": 0.01, "hole_mass_mₑ": 29, "hole_masses_by_direction_mₑ": {"at 28° from [10−1]": 15, "at 11° from [1−11]": 32, "at 14° from [110]": "over 50"}, "hole_density_of_states_mass_mₑ": 14, "effective_density_of_valence_states_at_300_K_per_cm3": 1.3e+21, "valence_top_at": "zone-boundary point k = (0, 0.5, 0.5)", "distance_to_the_next_valence_band_eV": 0.02}, "ground_state": {"method": "r²SCAN+rVV10", "program": "dft", "energy_above_hull_meV_per_atom": 133, "magnetic_order": "none"}, "notes_on_the_results": {"notes": ["Electrons, whose edge lies at a point near k = (0.25, 0.33, 0.42): 4.08 mₑ at 7° from [01−1], 28.1 at 8° from the normal to the bc plane and 77 at 11° from [011], with a harmonic mean of 10.2. Their density-of-states mass, with all bands and valleys, is 11.5 mₑ. At the edge's own wavevector, the next band lies 0.20 eV higher. Among the states within 0.1 eV of the edge, that vertical distance falls to about 0.01 eV.", "Holes, whose edge lies at the zone-boundary point k = (0, 0.5, 0.5): 15.0 mₑ at 28° from [10−1], 31.6 at 11° from [1−11] and 220 at 14° from [110], with a harmonic mean of 29.2. Their density-of-states mass, with all bands and valleys, is 13.8 mₑ. At the edge's own wavevector, the next band lies 0.13 eV lower. Among the states within 0.1 eV of the edge, that vertical distance falls to about 0.02 eV.", "HSE06 puts the valence top near k = (0.25, 0.33, 0.42), so the holes' masses may differ from these."], "on_the_method": {"known_error": "We have no test on crystals of molecules or on bands as narrow as its electrons' and holes', whose masses depend strongly on the functional, and whose real carriers often hop as small polarons."}}, "run_times": {"this_property": ["r²SCAN+rVV10 single point with band energies, 6 runs (78 atoms, 18 k-points): from 17 s (bands at 1 k-point) to 2.8 min (bands at 320 k-points) on 16 vCPUs (Intel Xeon), summing to 7.7 min.", "BoltzTraP2, band interpolation and Boltzmann transport (78 atoms, 9 bands, 368 irreducible k-points): 5 s on 4 vCPUs (AMD EPYC).", "Together these used 2.1 vCPU-hours."]}}